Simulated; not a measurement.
{"series": "Loss of tBu from Ti(tBu)Z3 as a radical, in the gas", "what_changes": "the ligand Z, which stays", "about": "These values are gathered from the members' own records, and the series may have further members that aren't given here. A pair of members is compared in the methods that have both. The methods disagree on it if two put it in opposite orders, each by more than any stated margin, and it's otherwise too close to tell if one is within that margin. Signs are counted likewise. A percentage is null where the mean size is within the margin. Agreement between methods doesn't show that they're right.", "quantities": [{"quantity": "the reaction's enthalpy at 298 K, in kJ/mol", "methods_and_checks": ["Single points, in Gaussian bases, on PBE0-D3(BJ) structures, with shared vibrational and spin–orbit terms. CCSD(T) is in a triple-zeta basis, with MP2's correction to quadruple zeta. A member may never have been made. The check that follows covers only the members that are marked as within it. On 30 measured transition metals' bond enthalpies (nearly all to F, Cl or methyl, and none of them to Zr or Hf), ωB97M-V is off by a mean of 18 kJ/mol (4.8%), and passes the marks that were set beforehand."], "members": [{"member": "Ti(tBu)4 (Z = tBu, tert-butyl)", "note": "It's within the check.", "ωB97M-V": 200.5, "PBE0-D3(BJ)": 187.5, "r²SCAN-D4": 188.0, "ωB97M(2)": 213.2}, {"member": "Ti(tBu)Cl3 (Z = Cl)", "note": "It's within the check. ωB97M-V's reaction energy is 34 kJ/mol below CCSD(T)'s 222 (both electronic), so the main value is unsure.", "ωB97M-V": 178.4, "PBE0-D3(BJ)": 179.3, "r²SCAN-D4": 191.8, "ωB97M(2)": 202.7, "CCSD(T)": 212.5}, {"member": "Ti(tBu)(NMe2)3 (Z = NMe2, dimethylamido)", "note": "It's within the check. ωB97M-V's reaction energy is 31 kJ/mol below CCSD(T)'s 255 (both electronic), so the main value is unsure.", "ωB97M-V": 215.1, "PBE0-D3(BJ)": 208.0, "r²SCAN-D4": 210.3, "ωB97M(2)": 237.0, "CCSD(T)": 246.1}, {"member": "Ti(tBu)(OMe)3 (Z = OMe, methoxo)", "note": "It's within the check. ωB97M-V's reaction energy is 26 kJ/mol below CCSD(T)'s 229 (both electronic), so the main value is unsure.", "ωB97M-V": 193.6, "PBE0-D3(BJ)": 189.7, "r²SCAN-D4": 199.3, "ωB97M(2)": 210.3, "CCSD(T)": 220.0}], "agreement": {"margin": 4.0, "all methods": {"on_each_member's_sign": {"agree": 4, "disagree": 0}, "on_each_pair's_order": {"agree": 4, "disagree": 1, "too_close_to_tell": 1}}, "PBE0-D3(BJ) against ωB97M-V": {"on_each_member's_sign": {"agree": 4, "disagree": 0}, "on_each_pair's_order": {"agree": 5, "disagree": 0, "too_close_to_tell": 1}, "mean_difference": -5.77, "mean_absolute_difference_as_percent_of_the_mean_size": 3.2, "mean_absolute_difference_in_changes_between_members_as_percent_of_their_mean_size": 38.4}, "r²SCAN-D4 against ωB97M-V": {"on_each_member's_sign": {"agree": 4, "disagree": 0}, "on_each_pair's_order": {"agree": 4, "disagree": 1, "too_close_to_tell": 1}, "mean_difference": 0.45, "mean_absolute_difference_as_percent_of_the_mean_size": 4.6, "mean_absolute_difference_in_changes_between_members_as_percent_of_their_mean_size": 75.4}, "ωB97M(2) against ωB97M-V": {"on_each_member's_sign": {"agree": 4, "disagree": 0}, "on_each_pair's_order": {"agree": 5, "disagree": 0, "too_close_to_tell": 1}, "mean_difference": 18.9, "mean_absolute_difference_as_percent_of_the_mean_size": 9.6, "mean_absolute_difference_in_changes_between_members_as_percent_of_their_mean_size": 34.2}, "CCSD(T) against ωB97M-V": {"on_each_member's_sign": {"agree": 3, "disagree": 0}, "on_each_pair's_order": {"agree": 3, "disagree": 0}, "mean_difference": 30.5, "mean_absolute_difference_as_percent_of_the_mean_size": 15.6, "mean_absolute_difference_in_changes_between_members_as_percent_of_their_mean_size": 21.0}}}, {"quantity": "the length of the bond that breaks, in Å", "methods_and_checks": ["Relaxed in PBE0-D3(BJ), in the DFT code. On 33 measured gas-phase bond lengths, PBE0-D3(BJ) is off by a mean of 0.009 Å (0.5%), and passes the marks that were set beforehand."], "members": [{"member": "Ti(tBu)4 (Z = tBu, tert-butyl)", "PBE0-D3(BJ)": 2.13}, {"member": "Ti(tBu)Cl3 (Z = Cl)", "PBE0-D3(BJ)": 2.042}, {"member": "Ti(tBu)(NMe2)3 (Z = NMe2, dimethylamido)", "PBE0-D3(BJ)": 2.153}, {"member": "Ti(tBu)(OMe)3 (Z = OMe, methoxo)", "PBE0-D3(BJ)": 2.094}]}]}